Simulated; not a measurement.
{"formula": "VMnRuAl", "space_group": "F-43m", "property": "Bader charges", "method": {"name": "r²SCAN, with Bader's analysis of the density", "program": "our DFT code", "known_error": "In our tests on over 100 crystals, our DFT code's and VASP's mean charges of an element differed by 0.01 e in the median, and by about 0.3 e at most, in perchlorates, where our DFT code's match a calculation with all the electrons."}, "notes": ["A Bader charge is not an oxidation state: in a salt it's usually smaller, and in an alloy it also counts how the atoms share the space.", "Our own script averages the atoms' charges, and gives any maximum of the density on a bond between two like atoms of a non-metal or metalloid to those atoms.", "Electrons between the atoms, as in an electride, count as an atom's unless the density has a maximum there.", "The remaining notes are on the crystal's structure and ground state.", "r²SCAN can give a metal moments that are too large, or that the real one lacks, and can choose the wrong order."], "structure": {"cell": {"a": 5.916}, "sites": [["V", "4a", 0, 0, 0], ["Mn", "4c", 0.25, 0.25, 0.25], ["Ru", "4d", 0.75, 0.75, 0.75], ["Al", "4b", 0.5, 0.5, 0.5]], "relaxed_in": "r²SCAN", "starting_structure": "a calculated one from the Open Quantum Materials Database"}, "values": {"mean_charges_e": {"V": 1.0, "Mn": -0.44, "Ru": -2.29, "Al": 1.73}, "mean_basin_volumes_Å3": {"V": 9.7, "Mn": 13.8, "Ru": 22.0, "Al": 6.2}}, "ground_state": {"method": "r²SCAN", "program": "our DFT code", "energy_above_hull_meV_per_atom": 86, "magnetic_order": "ferrimagnetic"}, "run_times": {"this_property": ["Our DFT code, r²SCAN single point with Bader charges (4 atoms, 16×16×16 k-mesh, spin-polarised): 59 s on 4 vCPUs (AMD EPYC)."]}}